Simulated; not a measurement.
{"formula": "BaMoO4", "space_group": "I4_1/a", "property": "a first look at the mean thermal expansion and, from orthorhombic up, each axis's", "method": {"name": "quasi-harmonic phonons in a learned potential, starting from the crystal as relaxed in r²SCAN", "program": "the learned potential PET-OMat", "settings": {"potential": "PET-OMat"}, "run_in": "PET-OMat", "by_quantity": ["bulk modulus: PET-OMat, Reuss's bound at 300 K, on a structure that the potential relaxed and DFT didn't", "Grüneisen parameter: PET-OMat, quasi-harmonic to first order, on a structure that the potential relaxed and DFT didn't, at 300 K", "heat capacity: PET-OMat, quasi-harmonic to first order, at constant pressure, on a structure that the potential relaxed and DFT didn't, at 300 K", "linear thermal expansion: PET-OMat, quasi-harmonic to first order, on a structure that the potential relaxed and DFT didn't, at 300 K; a mean over directions"], "in_general": "The potential, not DFT, relaxes the crystal, whose phonons are calculated with it pulled and pushed. Grüneisen's relation gives the expansion, at the volume of 0 K. A potential's phonons can change erratically with strain. Which axis expands most is often wrong. The potential gives the forces and stresses. Our own scripts relax the crystal and take its compliance and force constants by finite differences, phonopy interpolates those, and the scripts sum over the modes.", "caveats": ["This first-order formula was chosen here over the full quasi-harmonic one because it matched measured expansions better, and this crystal may have been among those compared."]}, "caution": "Some of these results are doubtful; see the notes after them.", "structure": {"origin_choice": 2, "cell": {"a": 5.615, "c": 12.761}, "sites": [["Ba", "4a", 0, 0.25, 0.125], ["Mo", "4b", 0, 0.25, 0.625], ["O", "16f", 0.1209, 0.0177, 0.7025]], "relaxed_in": "r²SCAN", "starting_structure": "a measured one from the Crystallography Open Database"}, "values": {"mean_linear_thermal_expansion_at_300_K_by_a_learned_potential_in_10⁻⁶/K": 15.0, "mean_linear_thermal_expansion_from_300_to_1000_K_by_a_learned_potential_in_10⁻⁶/K": null, "mean_Grüneisen_parameter_at_300_K_by_a_learned_potential": 1.27, "thermal_pressure_coefficient_at_300_K_by_a_learned_potential_in_MPa/K": 2.38, "Reuss_bulk_modulus_at_300_K_by_a_learned_potential_in_GPa": "50.1 (and 54.7 at 0 K without vibrations)", "heat_capacity_at_constant_pressure_at_300_K_by_a_learned_potential_in_J/(K·mol_of_atoms)": 20.2, "thermal_expansion_along_a_at_300_K_by_a_learned_potential_in_10⁻⁶/K": 7.3, "thermal_expansion_along_b_at_300_K_by_a_learned_potential_in_10⁻⁶/K": 7.3, "thermal_expansion_along_c_at_300_K_by_a_learned_potential_in_10⁻⁶/K": 30.3}, "notes_on_the_results": {"notes": ["Thermal expansion, quasi-harmonic to first order, in the learned potential PET-OMat, which learned PBE. The potential itself relaxed the crystal, to 17.42 Å³ per atom, and every value here is for that structure, which DFT didn't relax. The phonons are on a dense mesh, with the crystal pulled and pushed a little. The axes are those of its cell in I4_1/a, with a = 5.67 and c = 12.98 Å. The values along them are very unsure: the length of our pulls alone can part two equivalent directions by 10 × 10⁻⁶/K, as it did when hcp Zr was treated as orthorhombic. It leaves out electrons, spins, defects, melting and other changes of phase, and any anharmonicity beyond the modes' shift with strain. PET-OMat learned the oxides and fluorides of Mo with a Hubbard U.", "At 300 K the mean linear coefficient is 15.0 × 10⁻⁶/K: 7.3 across c and 30.3 along c. The mean coefficient is 11.3 at 100 K, 14.0 at 200 K, 15.4 at 400 K and 15.7 at 500 K. By 700 K its length along an axis has changed by over 1.7%, beyond which this first-order theory isn't trusted. At face value, and if the crystal stays solid, it gives an average of 15.8 from 300 to 1000 K, which isn't counted as a result. The modes and the stiffness are kept as at 0 K, so a real crystal's coefficient usually rises further when hot.", "At 300 K the coefficient is the mean Grüneisen parameter, 1.27, times the heat capacity, 1.88 J/(K cm³), over three times the bulk modulus, 53.0 GPa by Reuss's bound, all at the volume that zero-point motion gives at 0 K. The first two multiply to the thermal pressure coefficient, by which the pressure rises at fixed volume: 2.38 MPa/K.", "The lowest third of the modes, at 85 cm⁻¹ on average and with 46% of their kinetic energy on Ba, have a Grüneisen parameter of 1.94, and add 9.5 × 10⁻⁶/K to the mean coefficient. For the middle third (231 cm⁻¹, 89% on O) those are 1.01 and 4.5, and for the highest (632 cm⁻¹, 87% on O) 0.40 and 1.0.", "If the cell were held, the thermal pressure would grow by 2.08 across c and 2.79 along c, in MPa/K. The compliances that turn that into strain, at the volume of 0 K, are S₁₁ + S₁₂ = 11.0, S₁₃ = −5.57 and S₃₃ = 19.2 per TPa.", "Zero-point motion changes the static crystal's volume by +0.59%, and warming to 300 K by a further +1.01%. That takes the bulk modulus from the static crystal's 54.7 GPa to 50.1. The heat capacity at 300 K is 19.8 J/(K·mol of atoms) at constant volume, and 20.2 at constant pressure."], "on_the_method": {"caveats": ["The phonons are on a dense mesh, with the crystal pulled and pushed a little. The axes are those of its cell in I4_1/a, with a = 5.67 and c = 12.98 Å. The values along them are very unsure: the length of our pulls alone can part two equivalent directions by 10 × 10⁻⁶/K, as it did when hcp Zr was treated as orthorhombic. It leaves out electrons, spins, defects, melting and other changes of phase, and any anharmonicity beyond the modes' shift with strain."]}}, "run_times": {"this_calculation": ["The learned potential PET-OMat, relaxation (12 atoms): 8 s on 4 vCPUs (AMD EPYC).", "The learned potential PET-OMat, relaxation, and quasi-harmonic phonons in supercells (12-atom unit cell): 75 s on 4 vCPUs (AMD EPYC).", "Together these used 5.5 vCPU-minutes."]}}